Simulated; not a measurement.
{"material": "amorphous SiO₂/largely crystalline HfO₂ with an oxide layer of 50% Tm and 50% Y", "family": "dipole layers between amorphous silica and largely crystalline hafnia", "design": {"dopant": "Y", "codopant": "Tm", "share": 50}, "added_cations_1e14_per_cm2": {"Tm": 3.63, "Y": 3.63}, "method": "Learned potentials made this structure. NEP89 quenched the two films, and PET-MAD relaxed them, and then, with every mass set to 25 u, melted the middle of the stack at 5000 K, held it at 3200 K for 4.5 ps, cooled it to 1400 K in 9 ps and then to 100 K, and relaxed it. r²SCAN in our DFT code at 500 eV (PAW, Γ point, dipole correction) then relaxed it for up to 12 steps, towards 0.12 eV/Å. Atoms tagged 0 stayed where the potentials put them, and those tagged 2 moved as one body. The undoped stacks' and crystalline oxides' values were calculated beforehand in our DFT code, with the same PAW files. A threshold shift is the vacuum step of a blank, which is the same stack with a layer of HfO₂, less this stack's. The learned potential is poor for open 4f shells, so it melted Lu in place of Tm, and only the DFT relaxation tells the two apart. There Tm is trivalent, with its 4f electrons held in the core, so their levels are left out of the gap.", "check_against_measurements": "This method missed its check: for six elements, differences between mean shifts were 0.32 V off, where 0.25 was allowed and predicting no change gives 0.44. That supports a large change's direction, and not its size. The other quantities are unchecked. No measured shift was compared for Tm. Measured with Y alone, in other stacks: −0.14 V for 0.1 nm of its oxide, and −0.22 V for 0.7 nm (Zheng et al., IEEE Transactions on Electron Devices, 2022).", "limits": "There is no silicon channel, gate metal or fixed charge, and the layer was put at the interface by hand. The potentials have no explicit long-range electrostatics. PET-MAD's energies favour large dipoles more than r²SCAN's do, so it probably exaggerates differences between layers. The slab's free faces can set its gap. The melt's height is fixed by an assumed volume for each oxide, which the added thickness mostly repeats.", "note": "This is one small glass. Its step scatters from glass to glass by 0.6 to 1.2 V, depending on the layer, so only the mean of many is a prediction. A state's shares are as our DFT code divides it among the atoms, and another division would give other shares.", "caution": "Some of these results are doubtful; see the notes after them.", "zero_of_the_shifts": "The blank only adds HfO₂ to HfO₂, which should shift nothing, yet its vacuum step lies 0.26 ± 0.05 V from that of the stack with no layer, for an unknown cause. So the zero of these shifts is unsure by about that much, and those from the blank were mostly more negative than the measured ones.", "threshold_shift_of_all_cells_V": {"mean": -0.305, "standard_error": 0.077, "cells": 127, "mean_from_the_stack_with_no_layer": -0.043}, "r2SCAN": {"vacuum_step_hafnia_less_silica_eV": -0.93, "slab_gap_eV": 3.988, "highest_filled_state_shares": {"Si": 0.0, "O": 0.96, "Hf": 0.04, "Y": 0.0, "Tm": 0.0}, "lowest_empty_state_shares": {"Si": 0.04, "O": 0.56, "Hf": 0.27, "Y": 0.11, "Tm": 0.03}, "threshold_shift_V": -1.092, "largest_force_left_eV_per_angstrom": 0.079, "dopants": {"Tm": {"effective_coordination_number": 5.9, "oxygen_bond_angstrom": 2.233, "share_of_its_oxygens_on_Si": 0.42, "share_of_its_oxygens_on_Hf": 0.53}, "Y": {"effective_coordination_number": 4.76, "oxygen_bond_angstrom": 2.246, "share_of_its_oxygens_on_Si": 0.68, "share_of_its_oxygens_on_Hf": 0.37}}, "Si_O_Si_bridges": 38, "oxygens_on_one_Si": 20, "O_O_bonds": 0}, "structure_from_the_learned_potentials": {"cell_angstrom": [10.5, 10.5, 29.0], "elements": "Si O Si O Si O Si Si O O O Si O Si O O O Si O O O O Si O Si O O O O Si O O O O O O Si Si Si Si Si O O O O O Si O O O O O O O O O Si O O O Si Si O O O Si O Si O O Si Si O O Hf Hf O O Hf O Hf O O O O Hf Hf O Hf O Hf O O Hf O O O O O Hf O Hf O O O O Hf O O O O Hf O O Hf O O Hf Hf O O Hf O Hf Hf O Hf O O O Hf O O O Hf O O O O O O Hf Hf O Y Y O Tm O Y Tm O Y Tm O O O O O O O Tm O O", "tags": "01010000111111011111110110011001001011101000011110000010000101001101001012122112212112211222111221112121111122121111221112221212122122122212122211111111111111111111", "positions_angstrom": [[3.743, 9.258, 7.201], [7.786, 5.696, 13.908], [0.996, 9.025, 6.359], [3.735, 0.995, 10.414], [5.669, 6.847, 7.367], [3.729, 0.395, 7.414], [1.188, 6.043, 6.04], [9.689, 3.949, 5.808], [6.427, 9.938, 10.226], [5.375, 7.223, 14.996], [4.088, 0.874, 16.005], [10.274, 0.866, 9.606], [1.801, 8.046, 10.514], [1.7, 4.388, 10.645], [6.398, 7.084, 8.792], [4.339, 3.196, 13.862], [6.474, 4.089, 12.558], [4.403, 6.347, 15.995], [0.36, 4.843, 9.901], [8.954, 0.188, 10.272], [7.876, 3.082, 14.622], [1.166, 3.633, 12.052], [3.985, 4.706, 6.161], [2.298, 7.587, 13.021], [5.308, 2.957, 12.57], [5.349, 4.508, 5.235], [6.988, 3.467, 7.069], [10.369, 2.236, 10.478], [5.945, 1.459, 12.597], [10.188, 5.199, 8.474], [9.614, 4.097, 7.436], [1.149, 9.907, 13.879], [8.946, 6.193, 8.758], [3.477, 3.138, 6.4], [2.522, 5.628, 11.393], [4.702, 2.614, 8.481], [7.865, 4.169, 13.399], [7.658, 10.306, 9.318], [3.928, 2.494, 9.925], [4.295, 1.884, 7.097], [10.341, 6.626, 15.74], [2.595, 9.152, 6.051], [4.532, 5.652, 7.411], [8.241, 4.316, 5.103], [0.747, 9.041, 7.97], [2.552, 3.404, 9.728], [2.858, 7.279, 11.5], [8.206, 8.88, 8.652], [4.417, 7.681, 11.491], [8.18, 1.117, 6.065], [0.695, 7.567, 5.692], [9.844, 1.242, 8.074], [0.072, 10.287, 5.871], [0.232, 5.026, 5.222], [1.152, 0.002, 9.841], [2.716, 5.594, 5.636], [6.854, 4.629, 5.918], [5.634, 1.477, 6.284], [7.288, 1.22, 8.476], [9.044, 3.821, 12.31], [9.772, 1.103, 6.423], [10.231, 2.766, 11.992], [5.046, 8.304, 6.864], [3.22, 8.6, 8.594], [7.834, 7.3, 10.921], [7.912, 7.371, 9.314], [6.85, 6.189, 6.427], [1.75, 9.075, 9.248], [0.929, 5.877, 7.651], [10.278, 2.436, 5.624], [2.477, 9.019, 13.813], [7.044, 1.832, 6.979], [3.737, 9.864, 13.28], [2.937, 3.099, 21.884], [5.254, 0.66, 17.797], [1.688, 6.591, 23.471], [5.791, 4.846, 23.894], [5.702, 2.566, 17.046], [2.942, 10.169, 19.865], [0.541, 4.842, 23.897], [1.688, 3.093, 23.471], [1.853, 2.705, 15.057], [8.186, 3.093, 21.885], [9.556, 1.061, 20.169], [5.968, 9.186, 17.173], [9.6, 8.341, 22.366], [6.938, 3.094, 23.471], [7.656, 4.09, 17.82], [2.725, 3.251, 19.644], [0.544, 8.342, 23.891], [4.35, 8.345, 22.366], [5.465, 10.095, 22.081], [4.386, 4.338, 20.069], [0.623, 0.996, 14.906], [5.488, 5.301, 16.678], [0.543, 1.344, 23.894], [8.185, 6.597, 21.884], [9.131, 5.203, 19.964], [7.925, 7.306, 17.755], [2.111, 8.816, 17.132], [2.984, 4.847, 23.843], [5.558, 4.25, 18.404], [0.214, 6.59, 22.081], [6.795, 0.396, 15.546], [9.776, 5.359, 16.682], [3.776, 9.674, 18.07], [5.192, 7.939, 18.704], [1.333, 9.407, 18.965], [0.216, 3.094, 22.08], [2.934, 10.093, 21.883], [10.115, 1.624, 13.114], [9.601, 4.842, 22.368], [3.368, 5.303, 15.351], [4.387, 1.173, 19.685], [0.212, 0.725, 18.52], [1.804, 1.42, 19.596], [8.235, 1.347, 23.842], [1.687, 10.092, 23.468], [8.138, 10.106, 19.814], [9.88, 2.363, 17.594], [7.109, 0.854, 18.498], [9.601, 1.344, 22.367], [5.792, 1.344, 23.896], [6.936, 6.594, 23.47], [9.818, 4.265, 18.368], [2.985, 8.344, 23.841], [3.79, 2.794, 15.811], [2.985, 1.346, 23.836], [9.25, 8.37, 20.256], [8.232, 4.845, 23.839], [4.35, 4.845, 22.367], [6.056, 6.129, 19.171], [8.236, 8.344, 23.843], [8.185, 10.095, 21.885], [7.989, 6.881, 19.747], [5.464, 3.094, 22.082], [2.935, 6.594, 21.884], [5.793, 8.347, 23.894], [1.225, 0.134, 16.667], [0.212, 10.093, 22.081], [4.043, 8.435, 20.243], [4.353, 1.344, 22.365], [6.939, 10.094, 23.472], [5.464, 6.596, 22.08], [7.598, 5.836, 16.172], [6.533, 7.193, 12.555], [0.452, 5.914, 14.455], [4.92, 10.207, 11.523], [1.124, 4.212, 19.158], [7.8, 0.685, 13.618], [7.858, 2.101, 16.654], [6.703, 8.644, 19.834], [2.037, 4.804, 13.814], [8.154, 9.179, 16.522], [3.546, 3.45, 17.774], [9.248, 9.923, 18.091], [0.836, 7.431, 16.698], [9.043, 7.562, 15.406], [6.589, 9.268, 13.297], [9.254, 0.546, 15.405], [2.999, 8.685, 15.312], [5.14, 9.529, 15.0], [3.793, 7.174, 17.281], [4.604, 3.316, 11.16]]}, "structure_after_r2SCAN": {"cell_angstrom": [10.5, 10.5, 29.0], "elements": "Si O Si O Si O Si Si O O O Si O Si O O O Si O O O O Si O Si O O O O Si O O O O O O Si Si Si Si Si O O O O O Si O O O O O O O O O Si O O O Si Si O O O Si O Si O O Si Si O O Hf Hf O O Hf O Hf O O O O Hf Hf O Hf O Hf O O Hf O O O O O Hf O Hf O O O O Hf O O O O Hf O O Hf O O Hf Hf O O Hf O Hf Hf O Hf O O O Hf O O O Hf O O O O O O Hf Hf O Y Y O Tm O Y Tm O Y Tm O O O O O O O Tm O O", "tags": "01010000111111011111110110011001001011101000011110000010000101001101001012122112212112211222111221112121111122121111221112221212122122122212122211111111111111111111", "positions_angstrom": [[3.743, 9.258, 7.201], [7.733, 5.737, 13.828], [0.996, 9.025, 6.359], [3.693, 1.033, 10.387], [5.669, 6.847, 7.367], [3.729, 0.395, 7.414], [1.188, 6.043, 6.04], [9.689, 3.949, 5.808], [6.382, 9.888, 10.108], [5.335, 7.302, 14.92], [4.091, 0.974, 15.89], [10.248, 0.86, 9.606], [1.789, 8.05, 10.498], [1.707, 4.411, 10.609], [6.398, 7.084, 8.792], [4.398, 3.302, 13.8], [6.509, 4.123, 12.392], [4.35, 6.431, 15.907], [0.349, 4.863, 9.904], [8.927, 0.172, 10.263], [7.861, 3.112, 14.472], [1.194, 3.62, 11.993], [3.985, 4.706, 6.161], [2.298, 7.628, 12.989], [5.317, 3.026, 12.486], [5.349, 4.508, 5.235], [6.988, 3.467, 7.069], [10.321, 2.258, 10.423], [5.934, 1.519, 12.485], [10.188, 5.199, 8.474], [9.614, 4.097, 7.436], [1.094, 9.956, 13.789], [8.946, 6.193, 8.758], [3.477, 3.138, 6.4], [2.517, 5.649, 11.364], [4.702, 2.614, 8.481], [7.865, 4.228, 13.283], [7.654, 10.285, 9.277], [3.886, 2.527, 9.896], [4.295, 1.884, 7.097], [10.27, 6.744, 15.561], [2.595, 9.152, 6.051], [4.532, 5.652, 7.411], [8.241, 4.316, 5.103], [0.747, 9.041, 7.97], [2.524, 3.439, 9.648], [2.855, 7.295, 11.478], [8.227, 8.878, 8.594], [4.414, 7.686, 11.455], [8.18, 1.117, 6.065], [0.695, 7.567, 5.692], [9.844, 1.242, 8.074], [0.072, 10.287, 5.871], [0.232, 5.026, 5.222], [1.129, 0.003, 9.845], [2.716, 5.594, 5.636], [6.854, 4.629, 5.918], [5.634, 1.477, 6.284], [7.288, 1.22, 8.476], [9.087, 3.925, 12.23], [9.772, 1.103, 6.423], [10.227, 2.82, 11.923], [5.046, 8.304, 6.864], [3.22, 8.6, 8.594], [7.866, 7.362, 10.892], [7.924, 7.385, 9.287], [6.85, 6.189, 6.427], [1.745, 9.084, 9.247], [0.929, 5.877, 7.651], [10.278, 2.436, 5.624], [2.434, 9.083, 13.744], [7.044, 1.832, 6.979], [3.677, 9.93, 13.177], [2.911, 3.24, 21.751], [5.242, 0.762, 17.685], [1.662, 6.731, 23.338], [5.766, 4.986, 23.761], [5.689, 2.662, 16.933], [2.94, 10.316, 19.74], [0.516, 4.982, 23.764], [1.663, 3.234, 23.338], [1.853, 2.779, 14.955], [8.161, 3.233, 21.752], [9.545, 1.195, 20.04], [5.938, 9.271, 17.041], [9.574, 8.482, 22.233], [6.913, 3.234, 23.338], [7.637, 4.198, 17.679], [2.682, 3.416, 19.52], [0.518, 8.482, 23.758], [4.325, 8.486, 22.233], [5.44, 10.235, 21.948], [4.352, 4.498, 19.948], [0.615, 1.066, 14.811], [5.432, 5.381, 16.586], [0.518, 1.484, 23.76], [8.16, 6.737, 21.751], [9.111, 5.318, 19.821], [7.946, 7.421, 17.636], [2.07, 8.9, 17.06], [2.959, 4.987, 23.71], [5.545, 4.347, 18.308], [0.188, 6.73, 21.948], [6.787, 0.484, 15.413], [9.733, 5.489, 16.532], [3.755, 9.792, 17.949], [5.165, 8.053, 18.594], [1.321, 9.547, 18.871], [0.19, 3.234, 21.947], [2.909, 10.233, 21.75], [10.077, 1.678, 13.034], [9.575, 4.982, 22.234], [3.317, 5.389, 15.263], [4.407, 1.295, 19.567], [0.206, 0.857, 18.401], [1.814, 1.573, 19.438], [8.21, 1.487, 23.709], [1.661, 10.232, 23.335], [8.137, 10.223, 19.69], [9.872, 2.488, 17.46], [7.117, 0.936, 18.327], [9.575, 1.484, 22.234], [5.767, 1.484, 23.763], [6.911, 6.735, 23.336], [9.792, 4.393, 18.21], [2.96, 8.484, 23.708], [3.79, 2.889, 15.714], [2.959, 1.486, 23.703], [9.227, 8.498, 20.124], [8.207, 4.985, 23.706], [4.325, 4.985, 22.234], [6.053, 6.246, 19.036], [8.21, 8.485, 23.71], [8.159, 10.236, 21.752], [7.976, 6.997, 19.626], [5.439, 3.234, 21.949], [2.91, 6.734, 21.751], [5.768, 8.487, 23.76], [1.225, 0.234, 16.56], [0.186, 10.233, 21.948], [4.022, 8.57, 20.119], [4.327, 1.484, 22.232], [6.913, 10.234, 23.339], [5.439, 6.736, 21.946], [7.536, 5.949, 16.074], [6.531, 7.262, 12.487], [0.374, 5.999, 14.291], [4.927, 10.243, 11.472], [1.103, 4.377, 18.984], [7.802, 0.748, 13.513], [7.848, 2.192, 16.522], [6.684, 8.779, 19.682], [1.974, 4.854, 13.759], [8.142, 9.286, 16.424], [3.533, 3.549, 17.675], [9.263, 10.038, 17.981], [0.763, 7.591, 16.488], [8.958, 7.666, 15.236], [6.522, 9.355, 13.175], [9.25, 0.633, 15.32], [2.979, 8.809, 15.244], [5.11, 9.615, 14.903], [3.742, 7.258, 17.192], [4.532, 3.377, 11.119]]}, "notes_on_the_results": {"known_limit": "Where our DFT code holds a lanthanide's 4f shell in the core, it uses pslibrary's PAW files with an added f projector. That projector was set by agreement with VASP, so a repeat in VASP isn't wholly independent. "}, "run_times": ["melt and quench of 2 cells with the learned potential PET-MAD, 64 runs (164 atoms): 2,358 to 5,002 s each on 4 vCPUs (AMD EPYC, Intel Xeon).", "r²SCAN relaxation in our DFT code, 128 runs (164 atoms): 153 to 1,364 s each on 16 vCPUs (AMD EPYC, Intel Xeon).", "HSE06 single point in our DFT code, 4 runs (164 atoms): 832 to 1,126 s each on 16 vCPUs (AMD EPYC, Intel Xeon)."]}